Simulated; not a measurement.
{"formula": "Mn2CoB2", "space_group": "Cmmm", "property": "relaxed structure and formation energy", "method": {"name": "r²SCAN", "program": "dft", "known_error": "On magnetic metals in our tests, it missed measured formation enthalpies by 0.08 eV per atom and volumes by 2% on average. Its competing phases and elements may have used one too. Put on one zero, their energies agreed within 0.13 meV per atom in nine of ten, but about one magnetic run in fifty ended in another state."}, "notes": ["A learned potential took the relaxation's first steps, and DFT finished it. No distortion of lower symmetry was looked for, except any that an order of spins or orbitals brings, so the crystal may be unstable against one.", "The hull is built from a list of measured and predicted phases of these elements, in the same method. Most of those were relaxed by a learned potential and then loosely by DFT, which in a few left the potential's cell as it was.", "In our tests the cohesive energies of 22 transition metals missed by 0.4 eV per atom on average, and a compound carries its elements' errors in proportion.", "The states at the Fermi level are averaged over about 0.1 eV.", "Our list of phases has no other structure of this formula, so none was compared.", "r²SCAN puts the magnetic metals Cr, Fe and Co too low in energy beside many of their compounds, so one that has been made can seem unstable, most of all where that element is among its competing phases. In our tests, the formation energies of CoSb, Co₂P, Zr₂Co, HfCo₂, FeGe, FeSi and Cr₃Si lay about 0.1 to 0.2 eV per atom above measured ones, but those of Pt's alloys with Cr or Fe (CrPt₃, FePt, FePt₃ and Fe₃Pt) lay about as far below.", "r²SCAN can give a metal moments that are too large, or that the real one lacks, and can choose the wrong order."], "structure": {"cell": {"a": 2.936, "b": 10.556, "c": 2.962}, "sites": [["Mn", "4i", 0, 0.1372, 0], ["Co", "2c", 0.5, 0, 0.5], ["B", "4j", 0, 0.2957, 0.5]], "relaxed_in": "r²SCAN", "before_relaxation": {"source": "a calculated one from the Open Quantum Materials Database", "space_group": "Cmmm", "cell": {"a": 2.938, "b": 10.504, "c": 2.91}, "sites": [["Mn", "4i", 0, 0.1413, 0], ["Co", "2c", 0.5, 0, 0.5], ["B", "4j", 0, 0.2977, 0.5]]}}, "values": {"formation_energy_eV_per_atom": -0.374, "energy_above_hull_meV_per_atom": 39, "cohesive_energy_eV_per_atom": 5.09, "band_gap_eV": 0.0, "states_at_fermi_level_per_eV_per_atom": 0.34, "unenhanced_sommerfeld_coefficient_mJ_per_K2_per_mol_of_atoms": 0.81, "density_g_per_cm3": 6.89, "volume_Å3_per_atom": 9.18, "magnetic_order": "ferromagnetic", "kind_of_order_is_decided_in_this_method": true, "net_moment_μB_per_formula_unit": 6.93, "dimensions_of_bonding": 3, "is_polar": false, "nearest_neighbours_Å": {"B–B": 1.76, "Co–B": 2.16, "Mn–B": 2.2}, "neighbours": {"Mn": "6 B (4 at 2.20 and 2 at 2.23 Å), 4 Co at 2.54 Å and 7 Mn at 2.80 to 2.96 Å", "Co": "2 B at 2.16 Å (180° apart) and 8 Mn at 2.54 Å", "B": "2 B at 1.76 Å (113° apart), 1 Co at 2.16 Å and 6 Mn (4 at 2.20 and 2 at 2.23 Å)"}, "shortest_distances_of_other_pairs_Å": {"Co–Co": 2.94}, "lowest_mixture_of_other_formulas": [{"formula": "MnCoB", "space_group": "Pmma", "share_of_atoms": 0.6, "formation_energy_eV_per_atom": -0.376, "structure_is_from": "Alexandria"}, {"formula": "MnB", "space_group": "Pnma", "share_of_atoms": 0.4, "formation_energy_eV_per_atom": -0.468, "structure_is_from": "the Materials Project"}], "energy_above_that_mixture_meV_per_atom": 39}, "notes_on_the_results": {"notes": ["The formation energy is relative to antiferromagnetic δ-Mn (lower in r²SCAN than its usual form), ferromagnetic fcc Co (lower in r²SCAN than its usual form) and α-rhombohedral B."]}, "run_times": {"relaxation_and_ground_state": ["The learned potential PET-OMat, first guess at the structure, which DFT may not use (5 atoms): 8 s on 4 vCPUs (Intel Xeon).", "r²SCAN single point, 15 runs: from 5 s (5 atoms, 1,080 k-points, light settings) to 50 s (10 atoms, 1,008 k-points, spin-polarised) on 4 vCPUs, summing to 4.8 min.", "r²SCAN single point, 3 runs (10 atoms, spin-polarised, light settings): from 8 s (540 k-points) to 9 s (594 k-points) on 16 vCPUs (AMD EPYC), summing to 25 s.", "r²SCAN relaxation (5 atoms, 972 k-points, spin-polarised, 7 steps): 15 s on 4 vCPUs (AMD EPYC 9R45).", "r²SCAN relaxation, 2 runs (spin-polarised): 14 s (10 atoms, 420 k-points, 7 steps) and 34 s (5 atoms, 800 k-points, 8 steps) on 16 vCPUs (Intel Xeon).", "r²SCAN single point, 2 runs (spin-polarised, light settings): 1.8 min (5 atoms, 1,080 k-points) and 1.8 min (10 atoms, 540 k-points) on 4 vCPUs (AMD EPYC).", "r²SCAN single point with band energies (5 atoms, 1,944 k-points, bands at 735 k-points, spin-polarised): 10 s on 16 vCPUs (AMD EPYC).", "Together these used 57 vCPU-minutes."]}}